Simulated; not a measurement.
{"formula": "Hf3N2", "space_group": "R-3m", "property": "orbital make-up of the electronic states", "method": {"name": "r²SCAN, with Löwdin's projections of the states", "program": "our DFT code", "known_error": "In our tests on 61 crystals, our DFT code and VASP agreed within 0.05 eV on a centre and 1 point on a share nine times in ten, but another choice of orbitals often changes a share by 10 to 60% of itself, and typically moves a centre by 0.1 eV, or by 0.3 for an early metal's d and 0.7 for a metal's p."}, "notes": ["Our DFT code projects the states on free atoms' orbitals, made orthogonal by Löwdin's method, and our own script averages over energy, so counts and shares are approximate.", "A shell's centre is the mean energy of the middle 80% of its filled states, over all its element's atoms, and its marks are the means around their 10% and 90% points. Its count includes its share of the bonds, so a formally empty shell has one too.", "What a shell has below the lowest energy that is counted, as in the 2s bands of N, O and F, is left out, so its count can be short.", "Energies are from the Fermi level, and states are counted down to −12 eV. A shell may have gaps between its marks, so its centre is a mean and needn't be a level. Weight in a distant band can pull a mark far out, and the centre too.", "Densities of states are of both spins, and are converged to about 5%, except beside narrow peaks and in dips. Those at the Fermi level are averaged over about 0.1 eV, so beside a steep edge they take in its tail.", "The rest of the states lies in shells that aren't named, such as most elements' outer s, or in no orbital, as between the atoms. Most metals' empty p shells aren't projected on, so their neighbours' counts and shares take in part of that weight.", "These states are calculated without spin–orbit coupling, which would split Hf 5d."], "caution": "The crystal's structure or ground state is in some doubt; see the notes after the results.", "values": {"filled_shells": {"Hf 5d": {"electrons_per_atom": 2.6, "centre_eV": -3.01, "lower_mark_eV": -6.6, "upper_mark_eV": -0.5}, "N 2p": {"electrons_per_atom": 4.1, "centre_eV": -5.51, "lower_mark_eV": -7.1, "upper_mark_eV": -3.7}}, "states_at_the_fermi_level_per_eV_per_atom": 0.25, "mean_states_per_eV_per_atom_in_ranges_from_the_fermi_level": {"−1.5 to 0 eV": 0.51, "−0.3 to 0 eV": 0.27, "0 to 0.3 eV": 0.24, "0 to 1.5 eV": 0.31}, "shares_at_the_fermi_level_percent": {"Hf 5d": 82, "N 2p": 11, "the rest": 8}, "states_at_the_fermi_level_per_eV_per_atom_of_its_element": {"Hf 5d": 0.34, "N 2p": 0.067}}, "structure": {"cell": {"a": 3.209, "c": 23.318}, "sites": [["Hf", "3a", 0, 0, 0], ["Hf", "6c", 0, 0, 0.2205], ["N", "6c", 0, 0, 0.388]], "relaxed_in": "r²SCAN", "starting_structure": "a calculated one from the Materials Project"}, "ground_state": {"method": "r²SCAN", "program": "our DFT code", "energy_above_hull_meV_per_atom": 0, "magnetic_order": "none"}, "notes_on_the_results": {"notes": ["Within 1.5 eV of the Fermi level the density of states, per eV and atom and averaged over about 0.1 eV, is highest (0.79) at −0.75 eV. It stays above half of that from −1.58 to −0.38 eV. Within 1.5 eV of the Fermi level it is lowest (0.24) at +0.10 eV.", "The remaining notes are on the crystal's structure and ground state.", "Learned potentials relaxed some other structures of this formula and put them higher, and DFT didn't calculate them, so one may still be lower."]}, "run_times": {"this_property": ["Our DFT code, r²SCAN single point with density of states (5 atoms, 13×13×13 k-mesh, 24×24×24 k-mesh for the density of states): 19 s on 16 vCPUs (AMD EPYC)."]}}